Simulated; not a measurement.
{"formula": "Sr3MgCoO6", "space_group": "C2/c", "property": "band gap", "method": {"name": "HSE06, without phonons or spin–orbit coupling", "program": "dft", "known_error": "In our tests on 44 magnetic insulators of 3d metals, HSE06 missed the measured gap, mostly an edge of absorption, by 0.7 eV on average, and was usually too wide."}, "notes": ["The least direct gap is taken within one spin.", "HSE06's band edges were sought on its k-mesh, at points where the ground state's bands lie at or near their edges, and where its own levels pointed to a narrower gap. So a place that symmetry doesn't fix is usually taken from those bands, and is only rough.", "Excitations within a partly filled d shell can absorb light far below this gap.", "Coordinates of k are in the reciprocal axes of the conventional cell.", "The remaining notes are on the crystal's structure and ground state.", "The crystal's structure is within 0.1 Å of space group R-3c.", "r²SCAN+U can choose the wrong magnetic order, or give one to a crystal that really has none.", "With a U, an order of the d orbitals can distort a crystal far more than it really does."], "caution": "The crystal's structure or ground state is in some doubt; see the notes after the results.", "structure": {"cell": {"a": 9.005, "b": 9.539, "c": 6.595, "beta": 94.61}, "sites": [["Sr", "4e", 0, 0.1153, 0.25], ["Sr", "8f", 0.1832, 0.4325, 0.3844], ["Mg", "4e", 0, 0.7488, 0.25], ["Co", "4c", 0.25, 0.25, 0], ["O", "8f", 0.0681, 0.3442, 0.038], ["O", "8f", 0.13, 0.0935, 0.9116], ["O", "8f", 0.223, 0.3138, 0.722]], "relaxed_in": "r²SCAN+U (U = 2.3 eV on Co)", "starting_structure": "a guess, made by putting other elements into another crystal's structure, and relaxing or resizing it with learned potentials"}, "values": {"band_gap_eV": 3.06, "gap_type": "between opposite spins", "valence_top_at": "Γ", "conduction_bottom_at": "near k = (0.35, 0, −0.48)", "least_direct_gap_eV": 3.2, "least_direct_gap_at": "zone-boundary point k = (0.5, 0.5, −0.5)", "sizes_of_the_largest_moments_within_atomic_spheres_μB": {"Co": 1.06}}, "ground_state": {"method": "r²SCAN+U", "program": "dft", "energy_above_hull_meV_per_atom": 0, "band_gap_eV": 1.93, "magnetic_order": "ferromagnetic", "kind_of_order_is_decided_in_this_method": false}, "notes_on_the_results": {"notes": ["The valence top is in the majority spin, and the conduction bottom in the other.", "The remaining notes are on the crystal's structure and ground state.", "The crystal's relaxation began in space group R-3c with 22 atoms in the primitive cell, and didn't keep that symmetry.", "The magnetic order is undecided, since the lowest states are too close to rank with confidence.", "The gap depends on the order: in r²SCAN+U and on the same k-points, another state, with opposed spins and no net moment, has a gap that is 0.15 eV wider."]}, "run_times": {"this_property": ["HSE06 single point with band energies (22 atoms, 30 k-points, bands at 7 k-points, spin-polarised): 1.9 min on 16 vCPUs (AMD EPYC)."]}}